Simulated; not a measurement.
{"title": "Bi in place of Si, by its depth in Cl-covered Si(110)", "sort": "surface segregation", "process": "epitaxy on Si from the vapour, or its doping, pretreatment or contamination", "equation": "Bi (deep) + Si (shallow) → Bi (shallow) + Si (deep)", "surface": "Cl-covered Si(110): unreconstructed. Each dangling bond bears Cl. That layer is crowded, so taking an atom from it also relieves strain.", "series": [{"series": "surface segregation, as the dopant changes (crystal: Si; face: (110); cover: Cl)", "what_changes": "the dopant", "here": "Bi"}, {"series": "surface segregation, as the face changes (dopant: Bi; crystal: Si; cover: Cl)", "what_changes": "the face", "here": "(110)"}, {"series": "surface segregation, as the cover changes (dopant: Bi; crystal: Si; face: (110))", "what_changes": "the cover", "here": "Cl"}, {"series": "surface segregation, as the crystal changes (dopant: Bi; face: (110); cover: Cl)", "what_changes": "the crystal", "here": "Si"}], "method": {"slab": "The slab has 9 atomic layers, and was built at the bulk's r²SCAN+rVV10 lattice constants. Its lowest layer is held, as is the underside's ending of H. The top's reconstruction and cover were chosen, and weren't tested against others. The dopant was relaxed from the lattice's sites. No other form, such as an interstitial, was searched for. For this record DFT relaxed all but the 24 held atoms of the slab's 132 (BiSi₁₀₇H₁₂Cl₁₂), in a periodic cell of 11.53 by 10.87 Å at 90° (1.25 nm²) that is 30 Å high.", "dft": "Plane-wave PAW DFT in our DFT code, with a cutoff of 510 eV (around which the plane waves fade out), a 2×2 mesh of k-points shifted from Γ by 0.5 and 0.5 of a step, Gaussian smearing of 0.02 eV and a dipole correction. Each gas is one molecule in a box, at the same cutoff. Structures were converged on r²SCAN+rVV10's own forces, to 0.03 eV/Å unless a doubt says otherwise, by our optimiser, in which a learned potential only chooses the next point. Each energy is then a single point with a search for lower electronic states, magnetic ones included. The values in HSE06-D3(BJ), rev-vdW-DF2, RPBE and ωB97M-V are such single points on r²SCAN+rVV10's structures, and not those methods' own minima or saddles. RPBE has no dispersion term, so can put a state that dispersion binds, as it does a large adsorbed molecule, far too high. The values on a finer k-mesh are single points on the same structures.", "search": "Each slab was relaxed by DFT from the built lattice, with no search for rebuilt forms, so a lower form may exist.", "warnings": "The optimiser's points go through the program's interface for dynamics, which can warn of a trajectory's energy whenever the search jumps to an unrelated structure. A real change of electronic state at a given structure shows against its single point, and is then listed as a doubt."}, "known_errors": ["This sort of step missed our check against measurements. Against 6 measured segregation enthalpies on Si(001) and Ge(001), r²SCAN+rVV10 was off by 0.29 eV on average (53% of their mean size), and too low in 4. On the same structures the error was 0.30 eV (53%) in HSE06-D3(BJ), 0.26 eV (47%) in rev-vdW-DF2, 0.28 eV (51%) in RPBE. Of 9 differences over 0.3 eV between those cases, r²SCAN+rVV10 had the right sign in 8, and was off by 0.39 eV (72%) on average. The references are all one laboratory's, from growth that may not have reached equilibrium, and no compound was checked.", "On our structures, mostly of non-metals, VASP's single points repeated 133 of r²SCAN+rVV10's barriers to 0.008 eV on average (1% of their mean size), and 159 reaction energies to 0.012 eV (1%). A finer k-mesh moved such values by under 0.01 eV on average (under 1%), and by 0.17 eV at most.", "Segregation energies can depend more on the k-mesh than that average, where the dopant gives a carrier. A dopant can also give its carrier to the surface's own states, and its energy then needn't have levelled off by the deep reference's layer.", "Energies are electronic ones, extrapolated to no smearing, with no zero-point, thermal or entropy terms and no spin–orbit coupling. They hold for this slab and coverage, and the slab's size wasn't varied for this case."], "values": [{"quantity": "segregation energy to the top atomic layer", "definition": "The neutral slab's energy with the Bi atom there, less that with it in the sixth atomic layer, so it's negative where the shallower site is favoured. There is one Bi atom to 125 Å² of the face, so neither state is the dilute bulk's. In a covered site the Bi atom starts bonded to that site's Cl.", "eV": {"r²SCAN+rVV10": -0.22, "HSE06-D3(BJ)": -0.04, "rev-vdW-DF2": -0.32, "RPBE": -0.41, "r²SCAN+rVV10 on a finer k-mesh": -0.14}, "agreement": "The slab's 3 methods with dispersion agree on the sign, and span 0.28 eV, or 127% of r²SCAN+rVV10's value. RPBE, without dispersion, has the same sign as r²SCAN+rVV10."}, {"quantity": "segregation energy to the second atomic layer", "definition": "As for the value before, at this site.", "eV": {"r²SCAN+rVV10": -0.05, "HSE06-D3(BJ)": 0.11, "rev-vdW-DF2": -0.12, "RPBE": -0.16, "r²SCAN+rVV10 on a finer k-mesh": 0.03}, "agreement": "The slab's 3 methods with dispersion disagree on the sign, and span 0.23 eV. RPBE, without dispersion, has the same sign as r²SCAN+rVV10."}, {"quantity": "segregation energy to the third atomic layer", "definition": "As for the value before, at this site.", "eV": {"r²SCAN+rVV10": -0.02, "HSE06-D3(BJ)": 0.03, "rev-vdW-DF2": -0.03, "RPBE": -0.03, "r²SCAN+rVV10 on a finer k-mesh": 0.0}, "agreement": "The slab's 3 methods with dispersion lie on both sides of zero, and span 0.06 eV."}, {"quantity": "segregation energy to the fourth atomic layer", "definition": "As for the value before, at this site.", "eV": {"r²SCAN+rVV10": -0.05, "HSE06-D3(BJ)": -0.03, "rev-vdW-DF2": -0.06, "RPBE": -0.05, "r²SCAN+rVV10 on a finer k-mesh": -0.04}, "agreement": "The slab's 3 methods with dispersion agree on the sign, and span 0.03 eV. RPBE, without dispersion, has the same sign as r²SCAN+rVV10."}, {"quantity": "segregation energy to the top atomic layer, with that site's Cl gone to the gas as ½ Cl₂", "definition": "The energy of the slab with a bare Bi atom in its top layer and of half a Cl₂ molecule, less that of the wholly covered slab with the Bi atom in the sixth atomic layer.", "eV": {"r²SCAN+rVV10": -0.11, "HSE06-D3(BJ)": -0.11, "rev-vdW-DF2": -0.26, "RPBE": -0.73, "r²SCAN+rVV10 on a finer k-mesh": -0.03}, "agreement": "The slab's 3 methods with dispersion agree on the sign, and span 0.15 eV, or 136% of r²SCAN+rVV10's value. RPBE, without dispersion, has the same sign as r²SCAN+rVV10."}], "notes": ["HSE06-D3(BJ)'s values are less sure, since the program warned of the state “Bi in the sixth atomic layer” (gap may close)."], "states": {"about": "All of these are r²SCAN+rVV10's, unless a key names another method. An atom's number is its place in the cell, and a bonded neighbour is any atom within about 1.3 times the sum of the covalent radii, which at a saddle can be a mere contact. Bader's charges are left out where their basins were doubtful, and on a slab with covalent bonds between like atoms, where their signs can mislead. Löwdin's are on another scale, and are too positive by the electrons that their orbitals miss, as their mean shows. Atoms' moments are Hirshfeld's. A slab's gap and edges are those of the whole thin slab at its k-points, surface states and underside included, so they aren't the material's own. Those points omit Γ, so they can overstate even the slab's gap, and serve only to compare states. Where a molecule has no bound empty level, its LUMO is a state of its box. The dipole is the whole cell's, and is positive where its positive end is on top.", "each": [{"state": "Bi in the top atomic layer", "formula": "BiSi₁₀₇H₁₂Cl₁₂", "forms_relaxed_by_dft": 1, "bonded_neighbours_Å": {"Bi5": "Cl131 2.56, Si3 2.65, Si2 2.65, Si17 2.80"}, "loewdin_charges_e": {"Bi5": 0.52, "mean of all atoms": 0.04}, "moments_muB": {"cell": 1.0, "Cl131": 0.24, "Si17": 0.22, "Bi5": 0.17}, "gap_eV": {"r²SCAN+rVV10": 0.55, "HSE06-D3(BJ)": 0.9}, "band_edges_from_the_vacuum_eV": {"r²SCAN+rVV10": {"highest_filled": -6.26, "lowest_empty": -5.71}, "HSE06-D3(BJ)": {"highest_filled": -6.52, "lowest_empty": -5.62}}, "dipole_e_Å": -1.08, "positions_Å": "Si2 3.81 1.34 22.53; Si3 7.72 1.34 22.53; Bi5 5.77 3.05 23.08; Si17 5.77 4.14 20.51; Cl131 5.77 2.88 25.64"}, {"state": "Bi in the second atomic layer", "formula": "BiSi₁₀₇H₁₂Cl₁₂", "forms_relaxed_by_dft": 1, "bonded_neighbours_Å": {"Bi17": "Si20 2.63, Si21 2.63, Si29 2.66, Si5 2.79"}, "loewdin_charges_e": {"Bi17": 0.23, "mean of all atoms": 0.04}, "moments_muB": {"cell": 1.0, "Si5": 0.37, "Si29": 0.12}, "gap_eV": {"r²SCAN+rVV10": 0.57, "HSE06-D3(BJ)": 0.84}, "band_edges_from_the_vacuum_eV": {"r²SCAN+rVV10": {"highest_filled": -5.39, "lowest_empty": -4.82}, "HSE06-D3(BJ)": {"highest_filled": -5.59, "lowest_empty": -4.74}}, "dipole_e_Å": -0.9, "positions_Å": "Si5 5.77 2.55 23.35; Bi17 5.77 3.85 20.88; Si20 3.73 5.49 20.58; Si21 7.80 5.49 20.58; Si29 5.77 2.61 18.53"}, {"state": "Bi in the third atomic layer", "formula": "BiSi₁₀₇H₁₂Cl₁₂", "forms_relaxed_by_dft": 1, "bonded_neighbours_Å": {"Bi29": "Si27 2.63, Si26 2.63, Si41 2.68, Si17 2.69"}, "loewdin_charges_e": {"Bi29": 0.26, "mean of all atoms": 0.04}, "moments_muB": {"cell": 1.0}, "gap_eV": {"r²SCAN+rVV10": 0.14, "HSE06-D3(BJ)": 0.24}, "band_edges_from_the_vacuum_eV": {"r²SCAN+rVV10": {"highest_filled": -4.94, "lowest_empty": -4.79}, "HSE06-D3(BJ)": {"highest_filled": -4.95, "lowest_empty": -4.71}}, "dipole_e_Å": -0.77, "positions_Å": "Si17 5.77 4.27 21.05; Si26 3.64 1.20 18.73; Si27 7.89 1.20 18.73; Bi29 5.77 2.75 18.83; Si41 5.77 4.24 16.61"}, {"state": "Bi in the fourth atomic layer", "formula": "BiSi₁₀₇H₁₂Cl₁₂", "forms_relaxed_by_dft": 1, "bonded_neighbours_Å": {"Bi41": "Si44 2.64, Si45 2.64, Si53 2.66, Si29 2.67"}, "loewdin_charges_e": {"Bi41": 0.26, "mean of all atoms": 0.04}, "moments_muB": {"cell": 1.0}, "gap_eV": {"r²SCAN+rVV10": 0.13, "HSE06-D3(BJ)": 0.22}, "band_edges_from_the_vacuum_eV": {"r²SCAN+rVV10": {"highest_filled": -5.0, "lowest_empty": -4.86}, "HSE06-D3(BJ)": {"highest_filled": -5.01, "lowest_empty": -4.78}}, "dipole_e_Å": -0.82, "positions_Å": "Si29 5.77 2.54 19.08; Bi41 5.77 4.05 16.88; Si44 3.63 5.60 16.82; Si45 7.90 5.60 16.82; Si53 5.77 2.55 14.68"}, {"state": "Bi in the sixth atomic layer", "formula": "BiSi₁₀₇H₁₂Cl₁₂", "forms_relaxed_by_dft": 1, "bonded_neighbours_Å": {"Bi65": "Si69 2.64, Si68 2.64, Si77 2.64, Si53 2.65"}, "loewdin_charges_e": {"Bi65": 0.26, "mean of all atoms": 0.04}, "moments_muB": {"cell": 1.0}, "gap_eV": {"r²SCAN+rVV10": 0.13, "HSE06-D3(BJ)": 0.21}, "band_edges_from_the_vacuum_eV": {"r²SCAN+rVV10": {"highest_filled": -5.05, "lowest_empty": -4.92}, "HSE06-D3(BJ)": {"highest_filled": -5.05, "lowest_empty": -4.84}}, "dipole_e_Å": -0.9, "positions_Å": "Si53 5.77 2.54 15.20; Bi65 5.77 4.07 13.03; Si68 3.62 5.61 12.99; Si69 7.91 5.61 12.99; Si77 5.77 2.56 10.86"}, {"state": "Bi in the top atomic layer, without that site's Cl", "formula": "BiSi₁₀₇H₁₂Cl₁₁", "forms_relaxed_by_dft": 1, "bonded_neighbours_Å": {"Bi5": "Si2 2.64, Si3 2.64, Si17 2.66"}, "loewdin_charges_e": {"Bi5": 0.28, "mean of all atoms": 0.04}, "gap_eV": {"r²SCAN+rVV10": 1.49, "HSE06-D3(BJ)": 1.9}, "band_edges_from_the_vacuum_eV": {"r²SCAN+rVV10": {"highest_filled": -6.09, "lowest_empty": -4.6}, "HSE06-D3(BJ)": {"highest_filled": -6.39, "lowest_empty": -4.5}}, "dipole_e_Å": -0.76, "positions_Å": "Si2 3.85 1.39 22.51; Si3 7.68 1.39 22.51; Bi5 5.77 3.12 23.06; Si17 5.77 4.09 20.59"}, {"state": "Cl₂ in the gas", "formula": "Cl₂", "bonded_neighbours_Å": {"Cl1": "Cl2 1.99"}, "loewdin_charges_e": {"Cl1": 0.05, "mean of all atoms": 0.05}, "homo_lumo_gap_eV": {"r²SCAN+rVV10": 3.47, "HSE06-D3(BJ)": 4.75}}]}, "run_times": ["r²SCAN+rVV10 relaxation in our DFT code, with the learned potential PET-MAD choosing the steps, 6 runs (131 to 132 atoms): 379 to 1,000 s each on 16 vCPUs (AMD EPYC, Intel Xeon).", "r²SCAN+rVV10 single point in our DFT code, with a search for lower electronic states, 7 runs (131 to 132 atoms): 145 to 571 s each on 16 vCPUs (AMD EPYC, Intel Xeon).", "r²SCAN+rVV10 relaxation of a molecule in our DFT code, with the learned potential PET-MAD choosing the steps (2 atoms): 25 s on 8 vCPUs (AMD EPYC).", "r²SCAN+rVV10 single point of a molecule in our DFT code, with a search for lower electronic states, 2 runs (2 atoms): 19 to 20 s each on 8 vCPUs (AMD EPYC, Intel Xeon).", "rev-vdW-DF2 single point in our DFT code, with a search for lower electronic states, 6 runs (131 to 132 atoms): 85 to 314 s each on 16 vCPUs (AMD EPYC, Intel Xeon).", "RPBE single point in our DFT code, with a search for lower electronic states, 6 runs (131 to 132 atoms): 75 to 338 s each on 16 vCPUs (AMD EPYC, Intel Xeon).", "HSE06-D3(BJ) single point in our DFT code, with a search for lower electronic states, 6 runs (131 to 132 atoms): 504 to 1,190 s each on 16 vCPUs (AMD EPYC, AMD EPYC 9755, Intel Xeon).", "r²SCAN+rVV10 single point in our DFT code, with a search for lower electronic states, 5 runs (132 atoms): 254 to 394 s each on 32 vCPUs (AMD EPYC, Intel Xeon).", "a run of our DFT code that needed more memory (131 atoms): 2,797 s on 16 vCPUs (Intel Xeon Platinum 8488C).", "ωB97M-V single point in our DFT code, with a search for lower electronic states (131 atoms): 76 s on one H100.", "rev-vdW-DF2 single point of a molecule in our DFT code, with a search for lower electronic states (2 atoms): 15 s on 8 vCPUs (Intel Xeon).", "RPBE single point of a molecule in our DFT code, with a search for lower electronic states (2 atoms): 8 s on 8 vCPUs (Intel Xeon).", "HSE06-D3(BJ) single point of a molecule in our DFT code, with a search for lower electronic states (2 atoms): 13 s on 8 vCPUs (Intel Xeon).", "ωB97M-V single point of a molecule in our DFT code, with a search for lower electronic states (2 atoms): 32 s on 8 vCPUs (Intel Xeon)."]}